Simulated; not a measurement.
{"formula": "Al2TiO5", "space_group": "Cmcm", "property": "orbital make-up of the electronic states", "method": {"name": "r²SCAN, with Löwdin's projections of the states", "program": "our DFT code", "known_error": "In our tests on 61 crystals, our DFT code and VASP agreed within 0.05 eV on a centre and 1 point on a share nine times in ten, but another choice of orbitals often changes a share by 10 to 60% of itself, and typically moves a centre by 0.1 eV, or by 0.3 for an early metal's d and 0.7 for a metal's p."}, "notes": ["Our DFT code projects the states on free atoms' orbitals, made orthogonal by Löwdin's method, and our own script averages over energy, so counts and shares are approximate.", "A shell's centre is the mean energy of the middle 80% of its filled states, over all its element's atoms, and its marks are the means around their 10% and 90% points. Its count includes its share of the bonds, so a formally empty shell has one too.", "What a shell has below the lowest energy that is counted, as in the 2s bands of N, O and F, is left out, so its count can be short.", "Energies are from the valence-band top, and states are counted down to −12 eV. A shell may have gaps between its marks, so its centre is a mean and needn't be a level. Weight in a distant band can pull a mark far out, and the centre too.", "The shares of the highest filled and the lowest empty state are means over any states that are degenerate with them. Those within 0.3 eV can differ, since a flatter band nearby can outweigh that state.", "The rest of the states lies in shells that aren't named, such as most elements' outer s, or in no orbital, as between the atoms. Most metals' empty p shells aren't projected on, so their neighbours' counts and shares take in part of that weight.", "The remaining notes are on the crystal's structure and ground state.", "In a wide-gap oxide of Ti, V, Nb, Ta, Mo or W, the gap in r²SCAN is typically 0 to 15% below the measured edge of absorption, by our tests."], "values": {"filled_shells": {"Al 3p": {"electrons_per_atom": 0.6, "centre_eV": -3.79, "lower_mark_eV": -5.3, "upper_mark_eV": -1.6}, "Ti 3d": {"electrons_per_atom": 1.9, "centre_eV": -3.27, "lower_mark_eV": -5.2, "upper_mark_eV": -1.2}, "O 2p": {"electrons_per_atom": 5.1, "centre_eV": -2.56, "lower_mark_eV": -5.1, "upper_mark_eV": -0.7}}, "shares_within_0.3_eV_of_the_valence_band_top_percent": {"O 2p": 97, "Ti 3d": 1, "Al 3p": 1, "the rest": 2}, "shares_within_0.3_eV_of_the_conduction_band_bottom_percent": {"Ti 3d": 85, "O 2p": 13, "Al 3p": 1, "the rest": 2}, "shares_of_the_highest_filled_state_percent": {"O 2p": 99, "the rest": 1}, "shares_of_the_lowest_empty_state_percent": {"Ti 3d": 90, "O 2p": 8, "Al 3p": 2, "the rest": 1}}, "structure": {"cell": {"a": 3.592, "b": 9.346, "c": 9.67}, "sites": [["Al", "8f", 0, 0.1405, 0.0557], ["Ti", "4c", 0, 0.8159, 0.25], ["O", "4c", 0, 0.2359, 0.25], ["O", "8f", 0, 0.0445, 0.617], ["O", "8f", 0, 0.3125, 0.5665]], "relaxed_in": "r²SCAN", "starting_structure": "a calculated one from the Materials Project"}, "ground_state": {"method": "r²SCAN", "program": "our DFT code", "energy_above_hull_meV_per_atom": 22, "magnetic_order": "none"}, "run_times": {"this_property": ["Our DFT code, r²SCAN single point with density of states (16 atoms, 192 k-points, 1,734-point k-mesh for the density of states): 13 s on 16 vCPUs (AMD EPYC)."]}}